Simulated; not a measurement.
{"formula": "Mg2CdSnCl8", "space_group": "P2/m", "property": "band gap", "method": {"name": "HSE06, without phonons or spin–orbit coupling, but for the values that name the coupling", "program": "dft", "known_error": "In our tests on 31 oxides and halides of Zn, Cd, Ga, In, Ge, Sn or Sb, HSE06's gap was nearly always narrower than the measured one, by 0.55 eV on average."}, "notes": ["HSE06's band edges were sought on its k-mesh, at points where the ground state's bands lie at or near their edges, and where its own levels pointed to a narrower gap. So a place that symmetry doesn't fix is usually taken from those bands, and is only rough.", "The change that spin–orbit coupling makes to the gap is from HSE06 made self-consistent with it.", "Coordinates of k are in the reciprocal axes of the conventional cell."], "values": {"band_gap_eV": 3.74, "gap_type": "indirect", "valence_top_at": "zone-boundary point k = (0.5, 0.5, 0)", "conduction_bottom_at": "Γ", "least_direct_gap_eV": 4.28, "least_direct_gap_at": "near k = (0.23, 0.01, −0.23)", "band_gap_with_spin_orbit_eV": 3.74, "least_direct_gap_with_spin_orbit_eV": 4.25}, "structure": {"cell": {"a": 5.962, "b": 7.723, "c": 6.293, "beta": 90.44}, "sites": [["Mg", "2i", 0, 0.2432, 0], ["Cd", "1g", 0.5, 0, 0.5], ["Sn", "1h", 0.5, 0.5, 0.5], ["Cl", "2m", 0.2322, 0, 0.8459], ["Cl", "2n", 0.2209, 0.5, 0.8603], ["Cl", "4o", 0.2417, 0.2339, 0.3275]], "relaxed_in": "r²SCAN+rVV10", "starting_structure": "a calculated one from the Alexandria database"}, "ground_state": {"method": "r²SCAN+rVV10", "program": "dft", "energy_above_hull_meV_per_atom": 57, "band_gap_eV": 3.13, "band_gap_with_spin_orbit_eV": 3.12, "magnetic_order": "none"}, "run_times": {"this_property": ["HSE06 single point with band energies, 2 runs (12 atoms): 12 s (16 k-points, bands at 2 k-points) and 24 s (24 k-points, bands at 6 k-points) on 16 vCPUs (Intel Xeon).", "HSE06+SOC single point with band energies (12 atoms, 16 k-points, bands at 2 k-points): 95 s on 16 vCPUs (Intel Xeon).", "Together these used 35 vCPU-minutes."]}}